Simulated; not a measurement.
{"formula": "VP5O15", "space_group": "Pc", "property": "relaxed structure and formation energy", "method": {"name": "r²SCAN+rVV10", "program": "dft", "known_error": "On layered crystals in our tests, it missed measured formation enthalpies by 0.08 eV per atom and volumes by 1.9% on average. Its competing phases and elements may have used any of our builds. Put on one zero, their energies agreed within 0.13 meV per atom in nine of ten, but about one magnetic run in fifty ended in another state."}, "notes": ["DFT took every step of the relaxation. No distortion of lower symmetry was looked for, except any that an order of spins or orbitals brings, so the crystal may be unstable against one.", "The hull is built from a list of measured and predicted phases of these elements, in the same method. Most of those were relaxed by a learned potential and then loosely by DFT, which in a few left the potential's cell as it was.", "In our tests the cohesive energies of 22 transition metals missed by 0.4 eV per atom on average, and a compound carries its elements' errors in proportion.", "A label such as P1 counts that element's sites, in the structure's order.", "The formation energy is relative to bcc V, black P (measured enthalpies usually start from red P or else from white P, which lies higher) and O₂ molecules.", "Without a U, the gap in r²SCAN+rVV10 of a compound with moments on an open d shell can be several times too narrow.", "r²SCAN+rVV10 can choose the wrong magnetic order, or give one to a crystal that really has none."], "caution": "Some of these results are doubtful; see the notes after them.", "structure": {"cell": {"a": 5.004, "b": 8.827, "c": 12.763, "beta": 109.82}, "sites": [["V", "2a", 0.0229, -0.0115, 0.0007], ["P", "2a", 0.0121, 0.0288, 0.7499], ["P", "2a", 0.4572, 0.1906, 0.9235], ["P", "2a", 0.2555, 0.4858, 0.8315], ["P", "2a", 0.4585, 0.5191, 0.6467], ["P", "2a", 0.5895, 0.2123, 0.5825], ["O", "2a", 0.0566, 0.0518, 0.1537], ["O", "2a", 0.2095, 0.4142, 0.0616], ["O", "2a", 0.3495, 0.3601, 0.3648], ["O", "2a", 0.28, 0.1372, 0.8003], ["O", "2a", 0.3324, 0.1203, 1.0041], ["O", "2a", 0.2805, 0.166, 0.5554], ["O", "2a", 0.4671, 0.363, 0.9219], ["O", "2a", 0.3596, 0.424, 0.7308], ["O", "2a", 0.6108, 0.3843, 0.5966], ["O", "2a", 0.7611, 0.1389, 0.9464], ["O", "2a", 0.699, 0.3708, 0.1987], ["O", "2a", 0.7279, 0.1524, 0.5036], ["O", "2a", 0.9616, 0.573, 0.3103], ["O", "2a", 0.7498, 0.1414, 0.7036], ["O", "2a", 0.9723, 0.0612, 0.343]], "relaxed_in": "r²SCAN+rVV10", "before_relaxation": {"source": "a calculated one from the Materials Project", "space_group": "Pc", "cell": {"a": 5.228, "b": 9.7, "c": 13.159, "beta": 109.04}, "sites": [["V", "2a", 0, 0.0051, 0], ["P", "2a", 0.0032, 0.0165, 0.7501], ["P", "2a", 0.4102, 0.183, 0.9116], ["P", "2a", 0.4625, 0.4775, 0.8509], ["P", "2a", 0.5104, 0.4735, 0.6337], ["P", "2a", 0.5888, 0.1765, 0.5854], ["O", "2a", 0.0359, 0.0616, 0.1561], ["O", "2a", 0.2349, 0.4962, 0.0565], ["O", "2a", 0.2614, 0.4076, 0.331], ["O", "2a", 0.2634, 0.1157, 0.7948], ["O", "2a", 0.2685, 0.1354, 0.9899], ["O", "2a", 0.2962, 0.1359, 0.5587], ["O", "2a", 0.3426, 0.3394, 0.8917], ["O", "2a", 0.4864, 0.4082, 0.7429], ["O", "2a", 0.6376, 0.3351, 0.5965], ["O", "2a", 0.7071, 0.1493, 0.9432], ["O", "2a", 0.7072, 0.4099, 0.1512], ["O", "2a", 0.7285, 0.1255, 0.5074], ["O", "2a", 0.7371, 0.4877, 0.4269], ["O", "2a", 0.7516, 0.1213, 0.7047], ["O", "2a", 0.964, 0.0563, 0.3452]]}}, "values": {"formation_energy_eV_per_atom": -2.147, "energy_above_hull_meV_per_atom": 121, "cohesive_energy_eV_per_atom": 5.26, "band_gap_eV": 0.6, "gap_is_direct": false, "least_direct_gap_eV": 0.78, "density_g_per_cm3": 2.79, "volume_Å3_per_atom": 12.63, "magnetic_order": "ferromagnetic", "kind_of_order_is_decided_in_this_method": false, "net_moment_μB_per_formula_unit": 2.0, "dimensions_of_bonding": 2, "is_polar": true, "nearest_neighbours_Å": {"P–O": 1.46, "V–O": 1.83}, "neighbours": {"V": "6 O at 1.83 to 1.99 Å [VO₆ octahedron, angles 87 to 93°]", "P1, P2, P4 and P5": "4 O at 1.47 to 1.65 Å", "P3": "4 O at 1.46 to 1.67 Å", "O1, O5, O6, O10, O12 and O15": "1 P at 1.50 to 1.52 Å and 1 V at 1.83 to 1.99 Å (P–O–V 133 to 146°)", "O2, O3, O11 and O13": "1 P at 1.46 to 1.51 Å", "O4, O7, O8, O9 and O14": "2 P at 1.52 to 1.67 Å (128 to 137° apart)"}, "lowest_mixture_of_other_formulas": [{"formula": "P2O5", "space_group": "Pnma", "share_of_atoms": 0.667, "formation_energy_eV_per_atom": -2.163, "structure_is_from": "the Materials Project"}, {"formula": "VO(PO4)", "space_group": "P4/n", "share_of_atoms": 0.333, "formation_energy_eV_per_atom": -2.477, "structure_is_from": "the Materials Project"}], "energy_above_that_mixture_meV_per_atom": 121}, "notes_on_the_results": {"notes": ["The crystal's relaxation moved far from the starting structure.", "Through its 6 O, V shares corners with 6 P. Through their 4 O, P1, P2 and P5 each share corners with 2 V and 2 P (P–O–P 130 to 137°). Through their 4 O, P3 and P4 each share corners with 2 P (P–O–P 128 to 137°).", "The strongest bonds, judged by their lengths, form layers, and the shortest contact between those is O–O at 2.57 Å.", "Started from a learned potential's guess instead, DFT relaxes the crystal into another form, which isn't clearly lower.", "No other structure of this formula was found to lie lower.", "The magnetic order is undecided, since the lowest states are too close to rank with confidence.", "The band gap runs from the top of the valence bands at the zone-boundary point k = (0, 0.5, 0) in the minority spin to the bottom of the conduction bands at Γ in the other. The least direct gap within one spin lies at the zone-boundary point k = (0, 0.5, 0). Here k is in the reciprocal axes of the conventional cell."]}, "run_times": {"relaxation_and_ground_state": ["The learned potential PET-OMat, first guess at the structure, which DFT may not use (42 atoms): 24 s on 4 vCPUs (AMD EPYC).", "r²SCAN+rVV10 single point, 57 runs: from 17 s (42 atoms, 30 k-points, light settings) to 6.8 min (84 atoms, 20 k-points, spin-polarised, light settings) on 16 vCPUs, summing to 69 min.", "r²SCAN+rVV10 relaxation, 33 runs: from 38 s (42 atoms, 20 k-points, spin-polarised, 2 steps) to 30 min (84 atoms, 24 k-points, spin-polarised, 29 steps) on 16 vCPUs, summing to 4.8 h.", "r²SCAN+rVV10 single point with band energies, 2 runs (42 atoms, 96 k-points, spin-polarised): 49 s (bands at 22 k-points) and 3.2 min (bands at 107 k-points) on 16 vCPUs.", "Together these used 97 vCPU-hours."]}}